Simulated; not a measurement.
{"formula": "LaMg4Rh2", "space_group": "P4_2/mnm", "property": "orbital make-up of the electronic states", "method": {"name": "r²SCAN, with Löwdin's projections of the states", "program": "our DFT code", "known_error": "In our tests on 61 crystals, our DFT code and VASP agreed within 0.05 eV on a centre and 1 point on a share nine times in ten, but another choice of orbitals often changes a share by 10 to 60% of itself, and typically moves a centre by 0.1 eV, or by 0.3 for an early metal's d and 0.7 for a metal's p."}, "notes": ["Our DFT code projects the states on free atoms' orbitals, made orthogonal by Löwdin's method, and our own script averages over energy, so counts and shares are approximate.", "A shell's centre is the mean energy of the middle 80% of its filled states, over all its element's atoms, and its marks are the means around their 10% and 90% points. Its count includes its share of the bonds, so a formally empty shell has one too.", "Energies are from the Fermi level, and states are counted down to −12 eV, or −17 for La 5d. A shell may have gaps between its marks, so its centre is a mean and needn't be a level. Weight in a distant band can pull a mark far out, and the centre too.", "Densities of states are of both spins, and are converged to about 5%, except beside narrow peaks and in dips. Those at the Fermi level are averaged over about 0.1 eV, so beside a steep edge they take in its tail.", "The d shell of La is wide enough to take in part of the neighbours' states, so its weight in the filled states and at the Fermi level can be too high.", "The f shell of La is empty in the free atom, so its count is mixed in from other states, and its weight in the filled states and at the Fermi level depends much on the projection."], "caution": "Some of these results are doubtful; see the notes after them.", "structure": {"cell": {"a": 8.523, "c": 3.95}, "sites": [["La", "2a", 0, 0, 0], ["Mg", "8i", 0.1609, 0.6026, 0], ["Rh", "4f", 0.32, 0.32, 0]], "relaxed_in": "r²SCAN", "starting_structure": "a calculated one from the Alexandria database"}, "values": {"filled_shells": {"La 5d": {"electrons_per_atom": 2.4, "centre_eV": -2.3, "lower_mark_eV": -4.0, "upper_mark_eV": -0.5}, "La 4f": {"electrons_per_atom": 0.2, "centre_eV": -1.65, "lower_mark_eV": -2.8, "upper_mark_eV": -0.4}, "Rh 4d": {"electrons_per_atom": 8.8, "centre_eV": -2.19, "lower_mark_eV": -3.1, "upper_mark_eV": -1.4}}, "states_at_the_fermi_level_per_eV_per_atom": 0.36, "mean_states_per_eV_per_atom_in_ranges_from_the_fermi_level": {"−1.5 to 0 eV": 0.46, "−0.3 to 0 eV": 0.33, "0 to 0.3 eV": 0.43, "0 to 1.5 eV": 0.52}, "shares_at_the_fermi_level_percent": {"La 5d": 21, "Rh 4d": 19, "La 4f": 2, "the rest": 57}, "states_at_the_fermi_level_per_eV_per_atom_of_its_element": {"La 5d": 0.53, "La 4f": 0.062, "Rh 4d": 0.24}}, "ground_state": {"method": "r²SCAN", "program": "our DFT code", "energy_above_hull_meV_per_atom": 16, "magnetic_order": "none"}, "notes_on_the_results": {"notes": ["Within 1.5 eV of the Fermi level the density of states, per eV and atom and averaged over about 0.1 eV, is highest (0.78) at −1.30 eV. Within 1.5 eV of the Fermi level it is lowest (0.32) at −1.00 eV.", "The rest of the states lies in shells that aren't named, such as most elements' outer s, or in no orbital, as between the atoms. At the Fermi level it is so large that the named shells are a poor description. Most metals' empty p shells aren't projected on, so their neighbours' counts and shares take in part of that weight."]}, "run_times": {"this_property": ["Our DFT code, r²SCAN single point with density of states (14 atoms, 144 k-points, 1,088-point k-mesh for the density of states): 28 s on 16 vCPUs (AMD EPYC)."]}}